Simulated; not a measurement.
{"formula": "Cs2Nb3O5Cl7", "space_group": "C2/c", "property": "phonon spectrum", "method": {"name": "harmonic phonons by finite displacements in r²SCAN+rVV10", "program": "The DFT code for the forces and phonopy 4.13 for the interpolation, with our own scripts for the force constants and sums", "known_error": "In our tests of r²SCAN on insulators without moments, the highest optical frequency at Γ, without any longitudinal shift, was typically 1.3% from the measured one (91 crystals) and the entropy at 298 K 1.2% (62), with nine in ten within about 6 and 4%, but one soft polar mode was 30% too low."}, "notes": ["The force constants are from frozen waves at 6 distinct wavevectors, on a superlattice that is at least 17 Å across.", "The LO–TO splitting is from Born charges and ε∞ found by perturbation theory with r²SCAN.", "The sums over the modes are given whether or not the crystal survives to each temperature, and leave out anharmonicity and thermal expansion.", "An instability between the calculated wavevectors could be missed, as could a weak one to a uniform strain.", "The Debye temperature is that of a Debye spectrum with the same mean frequency, and can lie far from the usual one, which rests on the sound waves.", "The dispersion's lines are in the reciprocal axes of the conventional cell, and run from Γ up to the wave that doubles the primitive cell. A point with * is interpolated, which is least sure for the lowest branches, and can make a real mode imaginary. At ζ = 0 the longitudinal modes have their shift for that direction. Only the lowest and the highest modes are listed, and … stands for the rest.", "Wavevectors q are in the reciprocal axes of the conventional cell.", "The remaining notes are on the crystal's structure and ground state.", "The gap in r²SCAN+rVV10 is typically 20 to 30% too narrow, by our tests."], "caution": "Some of these results are doubtful; see the notes after them.", "structure": {"cell": {"a": 17.177, "b": 8.874, "c": 11.096, "beta": 109.7}, "sites": [["Cs", "8f", 0.1996, 0.0468, 0.3545], ["Nb", "4e", 0, 0.4657, 0.25], ["Nb", "8f", 0.0028, 0.2128, 0.976], ["O", "4a", 0, 0, 0], ["O", "8f", 0.0008, 0.3981, 0.8764], ["O", "8f", 0.0007, 0.2868, 0.1247], ["Cl", "4e", 0, 0.9051, 0.25], ["Cl", "8f", 0.1467, 0.2102, 0.616], ["Cl", "8f", 0.1481, 0.4414, 0.3257], ["Cl", "8f", 0.1515, 0.2178, 0.0419]], "relaxed_in": "r²SCAN+rVV10", "starting_structure": "a calculated one from the Materials Project"}, "values": {"has_imaginary_modes": null, "highest_frequency_cm-1": 947, "optical_frequencies_at_gamma_cm-1": [23, 30, 36, 38, 42, 44, 52, 53, 54, 56, 57, 61, 67, 69, 79, 81, 82, 87, 89, 92, 94, 95, 101, 102, 105, 105, 107, 108, 112, 117, 117, 119, 119, 121, 128, 128, 129, 131, 133, 138, 141, 144, 144, 148, 158, 159, 160, 162, 167, 183, 199, 207, 229, 230, 237, 243, 257, 268, 270, 273, 273, 274, 281, 285, 289, 289, 290, 297, 299, 300, 304, 307, 310, 311, 313, 317, 318, 320, 321, 323, 323, 324, 325, 327, 340, 365, 369, 398, 431, 512, 576, 667, 682, 705, 799, 885, 895, 921, 935], "frequencies_at_zone_boundary_cm-1": {"q = (1, 0, 0)": [12, 24, 29, 33, 34, 41, 45, 47, 49, 53, 54, 54, 55, 62, 63, 71, 72, 79, 80, 82, 87, 90, 91, 91, 94, 99, 103, 104, 104, 106, 107, 113, 118, 118, 119, 119, 121, 124, 127, 130, 131, 131, 134, 140, 142, 144, 148, 158, 160, 160, 161, 169, 183, 199, 207, 230, 231, 237, 243, 256, 267, 270, 273, 274, 279, 285, 285, 289, 290, 291, 297, 298, 299, 300, 302, 307, 310, 311, 311, 319, 320, 321, 323, 323, 324, 324, 340, 365, 370, 398, 403, 431, 512, 576, 668, 682, 705, 799, 885, 899, 922, 939], "q = (1/2, 1/2, 0)": [14, 28, 34, 35, 37, 38, 40, 43, 43, 49, 53, 54, 57, 62, 67, 69, 73, 73, 74, 79, 85, 87, 90, 100, 101, 103, 103, 106, 108, 109, 112, 112, 112, 116, 117, 119, 121, 124, 125, 129, 130, 131, 135, 139, 144, 147, 155, 155, 159, 164, 167, 183, 186, 192, 198, 229, 230, 233, 247, 253, 266, 269, 273, 274, 279, 280, 287, 288, 290, 292, 292, 299, 300, 304, 305, 306, 307, 309, 312, 316, 317, 319, 326, 329, 333, 337, 348, 377, 379, 389, 403, 415, 509, 611, 659, 728, 795, 832, 858, 879, 918, 947], "q = (1/2, 1/2, 1/2)": [22, 27, 34, 35, 39, 40, 45, 46, 46, 47, 48, 49, 60, 66, 70, 71, 73, 78, 82, 82, 92, 92, 94, 95, 98, 98, 104, 104, 105, 106, 110, 112, 115, 117, 123, 123, 125, 125, 126, 127, 131, 132, 138, 138, 140, 141, 159, 160, 160, 160, 166, 167, 194, 195, 199, 199, 222, 222, 261, 261, 268, 269, 271, 272, 276, 281, 285, 286, 290, 294, 296, 297, 300, 305, 305, 307, 308, 310, 315, 315, 318, 320, 323, 324, 341, 342, 342, 344, 393, 394, 415, 416, 533, 534, 700, 701, 822, 834, 854, 866, 935, 936], "q = (1, 0, 1/2)": [23, 23, 33, 33, 36, 36, 44, 44, 54, 54, 58, 58, 62, 62, 72, 72, 76, 76, 79, 79, 85, 85, 88, 88, 100, 100, 103, 103, 109, 109, 113, 113, 116, 116, 121, 121, 122, 122, 124, 124, 130, 130, 137, 137, 141, 141, 160, 160, 164, 164, 183, 183, 189, 189, 203, 203, 234, 234, 252, 252, 268, 268, 280, 280, 282, 282, 288, 288, 292, 292, 293, 293, 299, 299, 304, 304, 307, 307, 311, 311, 316, 316, 317, 317, 339, 339, 364, 364, 368, 368, 417, 417, 576, 576, 680, 680, 767, 767, 893, 893, 927, 927], "q = (0, 0, 1/2)": [24, 24, 29, 29, 35, 35, 43, 43, 50, 50, 53, 53, 62, 62, 68, 68, 70, 70, 83, 83, 85, 85, 85, 85, 102, 102, 103, 103, 111, 111, 114, 114, 116, 116, 122, 122, 124, 124, 126, 126, 131, 131, 138, 138, 143, 143, 160, 160, 164, 164, 185, 185, 189, 189, 207, 207, 239, 239, 252, 252, 267, 267, 274, 274, 283, 283, 288, 288, 292, 292, 294, 294, 301, 301, 307, 307, 313, 313, 315, 315, 317, 317, 318, 318, 334, 334, 339, 339, 364, 364, 417, 417, 580, 580, 686, 686, 793, 793, 895, 895, 927, 927]}, "dispersion_cm-1": {"(ζ, 0, 0)": {"ζ = 0": [0, 0, 0, 30, 33, 36, 38, 42, 44, 52, 53, 55, 56, 57, 61, 69, 72, "…", 799, 885, 895, 921, 935], "ζ = 1/2*": [13, 19, 25, 28, 31, 40, 41, 44, 45, 47, 54, 55, 57, 60, 65, "…", 799, 885, 897, 922, 937], "ζ = 1": [12, 24, 29, 33, 34, 41, 45, 47, 49, 53, 53, 54, 55, 62, 63, "…", 799, 885, 899, 922, 939]}, "(0, ζ, 0)": {"ζ = 0": [0, 0, 0, 23, 30, 36, 38, 42, 44, 52, 53, 55, 56, 57, 61, 67, 70, "…", 799, 885, 899, 922, 935], "ζ = 1/2*": [10, 28, 35, 36, 37, 39, 40, 42, 46, 50, 52, 53, 56, 61, 62, "…", 832, 869, 879, 919, 947], "ζ = 1": [12, 24, 29, 33, 34, 41, 45, 47, 49, 53, 53, 54, 55, 62, 63, "…", 799, 885, 899, 922, 939]}, "(0, 0, ζ)": {"ζ = 0": [0, 0, 0, 23, 30, 36, 38, 42, 44, 52, 53, 55, 56, 57, 61, 68, 69, "…", 799, 893, 895, 921, 935], "ζ = 1/4*": [13, 22, 25, 29, 33, 35, 37, 41, 42, 48, 54, 58, 60, 62, 62, "…", 797, 894, 895, 922, 933], "ζ = 1/2": [24, 24, 29, 29, 35, 35, 43, 43, 50, 50, 53, 53, 62, 62, 68, 68, 70, 70, 83, 83, 85, 85, 85, 85, 102, 102, 103, 103, 111, 111, "…", 580, 580, 686, 686, 793, 793, 895, 895, 927, 927]}}, "density_of_states": {"bin_width_cm-1": 50, "percent_of_modes": [9, 15, 21, 8, 4, 14, 14, 3, 2, 0, 1, 1, 0, 1, 1, 1, 1, 2, 2]}, "mean_frequency_cm-1": 241, "mean_frequency_by_element_cm-1": {"Cs": 56, "Nb": 240, "O": 419, "Cl": 168}, "debye_temperature_of_the_mean_frequency_K": 463, "widest_gap_cm-1": 77, "branch_groups": [{"branches": 92, "range_cm-1": [0, 431], "kinetic_energy_percent": {"Cl": 46, "O": 23, "Nb": 19, "Cs": 13}}, {"branches": 8, "range_cm-1": [508, 899], "kinetic_energy_percent": {"O": 90}}, {"branches": 2, "range_cm-1": [918, 947], "kinetic_energy_percent": {"O": 93}}], "zero_point_energy_meV_per_atom": 44.9, "vibrational_free_energy_meV_per_atom": {"50 K": 44, "100 K": 39, "200 K": 21, "298 K": -8, "600 K": -134, "1000 K": -360}, "vibrational_entropy_J_per_K_mol_atoms": {"50 K": 5.0, "100 K": 12.1, "200 K": 23.5, "298 K": 31.7, "600 K": 47.7, "1000 K": 60.1}, "isochoric_heat_capacity_J_per_K_mol_atoms": {"50 K": 7.3, "100 K": 13.4, "200 K": 19.3, "298 K": 21.6, "600 K": 23.9, "1000 K": 24.5}, "isochoric_specific_heat_at_298_K_J_per_g_K": 0.42, "mean_on_site_force_constant_N_per_m": {"Cs": 32, "Nb": 462, "O": 227, "Cl": 77}, "rms_displacement_along_one_axis_at_298_K_Å": null, "rms_displacement_along_one_axis_at_0_K_Å": null, "rms_displacement_by_axis_at_298_K_Å": null}, "ground_state": {"method": "r²SCAN+rVV10", "program": "dft", "energy_above_hull_meV_per_atom": 0, "magnetic_order": "none"}, "notes_on_the_results": {"notes": ["The optical frequencies at Γ are without the shift of the longitudinal modes, which takes none above the highest.", "The zone's boundary is listed only where a wave doubles the cell. The softest mode there has 61% of its kinetic energy on Cs, 22% on Cl and 13% on Nb.", "A mode at Γ or on the zone's boundary is too soft, beside the calculation's noise, to be sure of its frequency or that it's real, so the displacements are unsettled and may be far off, and the sums at 50 to 200 K are less sure than the rest."]}, "run_times": {"this_property": ["r²SCAN+rVV10 single point, 242 runs: from 23 s (34 atoms, 32 k-points) to 3.2 min (68 atoms, 16 k-points) on 16 vCPUs, summing to 4.1 h.", "r²SCAN DFPT permittivity and Born charges with their ground state (34 atoms, 3×3×3 k-mesh, further k-points of its own for the field's response): 85 s on 16 vCPUs (Intel Xeon).", "phonopy, phonon spectrum and thermal properties from given force constants (34 atoms): 13 s on 4 vCPUs (AMD EPYC).", "phonopy, phonon density of states from given force constants (34 atoms): 5 s on 4 vCPUs (AMD EPYC).", "phonopy, phonon dispersion from given force constants (34 atoms): 2 s on 4 vCPUs (AMD EPYC).", "Together these used 65 vCPU-hours."]}}